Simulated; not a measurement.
{"formula": "Ga7AlAs8", "space_group": "F-43m", "property": "point defect", "of": {"defect": "As vacancy", "site": ["As", "16e", 0.875, 0.875, 0.875]}, "method": {"name": "HSE06 supercell at one k-point, with the atoms relaxed from where r²SCAN left them after a search in PBEsol, and corrected for its size, with r²SCAN's changes of energy in a larger supercell of 128 atoms", "program": "VASP 6.6.1, with our DFT code for the band gap and the permittivities, and pydefect 0.10.1 for the correction", "known_error": "Seven anion vacancies' levels were 0.5 eV from measured ones on average; those tests had no larger supercell and no relaxation in the hybrid."}, "caution": "Some of these results are doubtful; see the notes after them.", "structure": {"cell": {"a": 11.337}, "sites": [["Ga", "4a", 0, 0, 0], ["Ga", "24g", 0.0002, 0.25, 0.25], ["Al", "4b", 0.5, 0.5, 0.5], ["As", "16e", 0.3751, 0.3751, 0.3751], ["As", "16e", 0.875, 0.875, 0.875]], "relaxed_in": "r²SCAN", "starting_structure": "an ordered model of a disordered alloy, made by putting other elements into a structure from the Materials Project or the Crystallography Open Database and relaxing it with the learned potential PET-OMat"}, "values": {"host_band_gap_eV": 1.46, "stable_charges": [3, 1, -1, -3], "further_charges_may_be_stable": true, "transition_levels": [{"charges": "+3/+1", "above_valence_band_eV": 0.18, "below_conduction_band_eV": 1.28}, {"charges": "+1/-1", "above_valence_band_eV": 0.89, "below_conduction_band_eV": 0.58}, {"charges": "-1/-3", "above_valence_band_eV": 1.31, "below_conduction_band_eV": 0.15}]}, "ground_state": {"method": "r²SCAN", "program": "our DFT code", "energy_above_hull_meV_per_atom": 1, "magnetic_order": "none"}, "notes_on_the_results": {"notes": ["Charges from +3 to −3 were calculated, in a supercell of 64 atoms whose images lie 11.3 Å apart. There, at one mean-value k-point, away from Γ, VASP relaxed 41 defect structures with PBEsol, and then, with r²SCAN, the best at each charge that the defect held. A relaxation stops, often at its first step in the second functional, once it is predicted to gain under 4 meV more in the first or 8 meV in the second, and that gain is counted. One that runs out of steps may have up to 50 meV left. The size correction (after Kumagai and Oba) uses a static permittivity of 13.1. Each of two sites of As had its own search through the charges. The numbers here are for the site As2, on which the defect costs least in r²SCAN, to within 0.1 eV, in mid-gap.", "VASP then relaxed the perfect cell and seven of the defect's structures in HSE06, on the same lattice. The perfect cell's atoms hardly moved. The valence-band top is the perfect cell's highest level, moved by r²SCAN's step from its k-point to the true top, and the gap of 1.5 eV is HSE06's by our DFT code.", "With r²SCAN, VASP also relaxed the states that are stable or nearly so in a larger supercell, of 128 atoms whose images lie 16.0 Å apart, and corrected them likewise. That changed their energies by +0.04 eV at +3, +0.05 eV at +2, +0.09 eV at +1, +0.11 eV at 0, −0.04 eV at −1, +0.31 eV at −2 and +0.38 eV at −3. HSE06 wasn't run in that cell, and its energies at those charges are given the same changes.", "As the Fermi level rises through the gap, the defect's charge goes from +3 to +1, then −1, then −3. (+3/+1) lies 0.18 eV above the valence-band top and 1.28 eV below the conduction-band bottom. It takes more than one electron at once, but there the charge +2 lies 0.10 eV higher, so near that a negative U isn't shown. (+1/−1) lies 0.89 eV above the valence-band top and 0.58 eV below the conduction-band bottom. It takes more than one electron at once, but there the charge 0 lies 0.07 eV higher, so near that a negative U isn't shown. (−1/−3) lies 1.31 eV above the valence-band top and 0.15 eV below the conduction-band bottom. It takes more than one electron at once (negative U), and there the charge −2 lies 0.22 eV higher.", "Counting from the valence-band top, the study from r²SCAN's energies, in the same gap, has (+3/+1) at 0.03 eV; (+1/−1) at 0.76 eV; (−1/−3) at 1.17 eV.", "At a charge of +3, its 4 nearest Ga (at first 2.46 Å away) move about 0.55 Å outwards. At a charge of +1, its 4 nearest Ga (at first 2.46 Å away) move by up to 0.5 Å outwards and 0.4 Å inwards. At a charge of −1, one Ga atom nearby moves 1.1 Å towards the site, and then has 3 Ga at 2.66 to 3.20 Å and 3 As at 2.67 to 2.90 Å. At a charge of −3, one Ga atom nearby moves 2.5 Å, into the empty site, and then has 3 Ga at 2.41 Å.", "The defect's own relaxation in HSE06 gained 0.01 eV at +3, 0.00 eV at +2, 0.01 eV at +1, 0.01 eV at 0, 0.02 eV at −1, 0.02 eV at −2 and 0.01 eV at −3.", "The following capture's numbers are only for information, and aren't settled, since one of its two states isn't counted as stable. At a charge of −1 the defect can capture a hole from the valence-band top, which frees 0.82 eV. The atoms then move, by 6.6 amu^½ Å in mass-weighted distance, and give 0.42 eV to phonons, so the emission peaks at 0.39 eV. By the forces that set off that motion, the phonons' mean energy is 16 meV, and so the Huang–Rhys factor is 27. That makes the band 0.19 eV wide at half its height in the cold, and 0.35 eV at 300 K. The two states' parabolas cross 0.09 eV up, which is the classical barrier to capture without light. Any error in HSE06's gap passes into these energies. This capture is at the level (0/−1), 0.82 eV above the valence-band top and 0.64 eV below the conduction-band bottom. That isn't among the levels above, since the state at a charge of 0 misses being stable by 0.07 eV where it comes nearest. In that state, with one unpaired electron and 43% of the atoms' spin on one Ga, its 4 nearest Ga (at first 2.46 Å away) move by up to 0.5 Å inwards.", "That near the valence-band top, and at so high a charge, (+3/+1) may not lie in the gap at all, given the error of the correction for the cell's size. That near the conduction-band bottom, and at so high a charge, (−1/−3) may not lie in the gap at all, given the error of the correction for the cell's size.", "The levels on the other site are only for information, and are from r²SCAN's energies in the first supercell, counted from HSE06's valence-band top. On As1 it costs 0.17 eV more in mid-gap, and has (+1/−1) at 0.77 eV; (−1/−2) at 1.21 eV; (−2/−3) at 1.31 eV.", "At a charge of −3 it has in effect become Ga on As's site beside a vacancy of Ga. No barrier to that change was calculated, so a plain vacancy may persist, with other levels. Only the nearest neighbours are listed, so longer bonds may be left out. An element's sites are numbered in the order in which the structure lists them.", "The remaining notes are on the crystal's structure and ground state.", "At its size, the gap in r²SCAN is typically 20 to 40% too narrow, by our tests, and can be under half the real one."]}, "run_times": {"this_property": ["Our DFT code, r²SCAN single point (16 atoms, 3×3×3 k-mesh): 10 s on 4 vCPUs (AMD EPYC).", "Our DFT code, HSE06 single point (16 atoms, 4×4×4 k-mesh): 46 s on 16 vCPUs (AMD EPYC).", "Our DFT code, r²SCAN single point with band energies (16 atoms, 4×4×4 k-mesh, bands at 4 k-points): 15 s on 4 vCPUs (AMD EPYC).", "Our DFT code, r²SCAN DFPT Γ-point phonons, permittivity and Born charges with their ground state (16 atoms, 4×4×4 k-mesh, 7×7×7 k-mesh for the density and further k-points of its own for the field's response): 89 s on 16 vCPUs (AMD EPYC).", "pydefect, finite-size charge corrections, 58 runs: 1 to 4 s each on 4 vCPUs, summing to 2.0 min.", "Its runs, timed or not, include those on the perfect crystal, and the semilocal search for the defect's structures."]}}